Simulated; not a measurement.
{"film": "amorphous SrTiO₃", "guest": "Nb", "charge": "+5", "method": "Plane-wave PAW DFT in our DFT code, at Γ, in fixed periodic cells with one added atom of the guest. Many starts were proposed by a learned potential, and r²SCAN found every structure here, with a cutoff of 330 eV, coarse grids and a held total spin. Energies are single points at those structures, with a free spin and the program's search for lower electronic states, in r²SCAN, r²SCAN+rVV10 and PBEsol at 570 eV, and in HSE06 and DD-PBE0 at 510 eV. (The cutoffs are smooth, and the program's warnings quote their upper ends, 10% higher.) Another method may prefer another site, spin or path than r²SCAN's. DD-PBE0 is PBE0 with 1/ε∞ of exact exchange, here 0.26. A full shell with a wide gap was tested for a magnetic state only in r²SCAN. There is no spin–orbit coupling, and no thermal or zero-point term. A cell's highest filled and lowest empty Kohn–Sham levels are given where they lie at the guest, shifted for its images, which can put them outside the gap.", "cells": "The film is modelled by 6 periodic cells, with no surface, which were chosen from 8 for a low energy and a wide gap. First the learned potential PET-MAD-S 1.6 quenched them from the melt at a median rate of about 60 K/ps, with springs to keep hot anions from pairing. r²SCAN, in an earlier build of our DFT code, then aged each by keeping whichever of over 100 local disturbances lowered it, and r²SCAN+rVV10 relaxed it to zero stress. This record uses 2 of them.", "check_against_measurements": "This film and charge haven't been checked. In the method's main check, which it missed, singly charged ions' barriers in SiO₂ and As₂Se₃ were about a quarter too low. Six looser comparisons were from 56% too low to 31% too high, and four disputed or doubtful measurements were missed by factors of 2 to 9.", "known_errors": "Cells' barriers scatter by a median 21% of their mean. A missed chain leaves a barrier too high, and a missed site too low. Searched twice as hard from another seed, 11 barriers under 2.8 eV moved by a mean of 7% (37% at worst). Higher ones are usually too high: 11 moved by a mean of 12% (39% at worst), mostly downwards. The RPA, at r²SCAN's structures, differed from 113 full shells' barriers by a mean of 4%, and VASP's r²SCAN from 14 barriers by 1%. In cells four times as large, 9 barriers at charge +1 moved by a mean of 1.4%, and 3 other saddles weren't found again. Real films have rarer and deeper traps, and other defects, than a few small cells do.", "film_alone": {"atoms_in_a_cell": {"O": 63, "Sr": 21, "Ti": 21}, "density_g_per_cm3": 4.22, "r²SCAN_permittivity_at_Γ_as_a_median_of_three_cells": {"static": 15.32, "optical": 3.8}, "gap_at_Γ_eV": {"r²SCAN": 3.57, "r²SCAN+rVV10": 3.56, "PBEsol": 3.17, "HSE06": 4.8, "DD-PBE0": 5.67}}, "definitions": "A cell's barrier is the highest top on the lowest chain of hops found that takes the guest from its lowest site to a site at least 10 Å away, and counts from the lowest site. The search, in r²SCAN, pulled the guest from the low sites in many directions, ran elastic bands between some of them, converged the saddles that mattered, and relaxed to both sides of each. The other methods were run only at the first site and r²SCAN's one or two highest tops, so they can miss their own highest. It's that atom's own barrier, with no field and no other defect. The charge is the whole cell's, and the barrier has no correction for its images. The film's strain energy is that of its atoms as they stand, with the guest taken away, over the untouched film. Its lasting change compares the last site with the first, each emptied and relaxed. Two of the film's atoms count as bonded up to 0.33 Å over their covalent radii's sum, unless both are Si, Ge, B or P and they share two or more N, O or C neighbours. A bond is listed as broken or made only if their distance also changes by over 0.5 Å, and a metal's contacts with metals, Si or Ge aren't listed.", "this_charge's_mean_energy_over_the_stablest_at_mid-gap_eV": {"r²SCAN": 0.0, "HSE06": 0.0}, "mean_barrier_eV": {"r²SCAN+rVV10": 5.48, "PBEsol": 5.0, "HSE06": 5.56, "DD-PBE0": 5.59}, "methods_spread_percent_of_r²SCAN's": 11, "methods_agree_on_the_cells'_order": true, "rates": {"about": "log₁₀ of the rate a second of such a move, from each method's mean barrier, with an assumed prefactor of 10¹³ a second, no field, and the film and the charge unchanged. An error of 0.2 eV is 1.5 powers of ten at 400 °C.", "100 °C": {"r²SCAN": -61.1, "r²SCAN+rVV10": -61.0, "PBEsol": -54.5, "HSE06": -62.1, "DD-PBE0": -62.5, "r²SCAN's_slowest_and_fastest_cells": [-69.2, -53.1]}, "400 °C": {"r²SCAN": -28.1, "r²SCAN+rVV10": -28.0, "PBEsol": -24.4, "HSE06": -28.6, "DD-PBE0": -28.9, "r²SCAN's_slowest_and_fastest_cells": [-32.6, -23.6]}}, "by_cell": {"cell 1": {"search": "270 pulls and 9 bands met 254 sites and 10 converged saddles, in 19,355 force calls, of which the last 5,695 gained little or nothing. It had gone on from a lower site that was found after it first ended.", "barrier_eV": {"r²SCAN+rVV10": 6.06, "PBEsol": 5.48, "HSE06": 6.23, "DD-PBE0": 6.27}, "r²SCAN": {"lowest_site": {"film's_bonds_changed": {"broken": {"Sr–O": 45, "Ti–O": 13}, "made": {"Sr–O": 40, "Ti–O": 15}}, "neighbours_Å": "O 1.83, O 1.93, O 1.96, O 2.00, O 2.14, O 2.28", "guest's_Bader_charge_e": 2.81, "cell's_moment_μB": 0, "film's_strain_energy_eV": 12.04, "atoms_within_3.6_Å_of_the_guest_xyz": "O 0.20 1.74 0.51; O -1.25 0.16 -1.46; O -1.23 -0.65 1.37; O 1.61 -0.57 1.03; O 1.44 -0.06 -1.58; O 0.09 -2.22 -0.50; Ti 1.57 -2.03 -1.47; Ti -1.04 0.11 3.15; Sr -1.10 3.03 -1.11; Sr 2.12 1.48 2.25; Sr -2.41 -2.19 -1.26; Ti 0.80 0.30 -3.48"}, "highest_top": {"distance_from_the_lowest_site_Å": 7.0, "film's_bonds_changed_since_then": {"broken": {"Sr–O": 20, "Ti–O": 6}, "made": {"Sr–O": 21, "Ti–O": 10}}, "neighbours_Å": "O 1.80, O 1.82, O 1.96, O 1.99, O 2.51, O 2.62", "guest's_Bader_charge_e": 2.64, "cell's_moment_μB": 0, "lowest_empty_level": {"over_the_film's_valence_edge_eV": 2.18, "share_on_the_guest": 0.29}, "film's_strain_energy_eV": 16.21, "atoms_within_3.6_Å_of_the_guest_xyz": "O 0.03 -0.56 -1.71; O -0.85 1.60 0.09; O -0.98 -0.84 1.48; O 1.57 -0.21 1.21; O 1.78 1.64 -0.65; O 0.56 -2.55 0.19; Ti -1.46 -2.41 0.28; Sr 0.41 1.95 2.21; O -2.78 -1.19 -0.30; Ti 0.82 -1.32 2.66; Sr -1.88 0.98 -2.45; Sr -2.99 1.10 1.28; Ti 1.77 -2.79 -1.24; Sr 2.21 0.27 -2.77"}, "hops": [{"top_eV": 4.59, "top_is": "the highest point of a pull or a band, as no saddle converged", "neighbours_at_the_top_Å": "O 1.80, O 1.86, O 1.88, O 1.91", "next_site_eV": 2.74, "neighbours_there_Å": "O 1.87, O 1.95, O 1.95, O 1.97, O 2.00", "guest_moves_Å": 2.2, "film's_largest_move_Å": 2.1}, {"top_eV": 3.62, "top_is": "the highest point of a pull or a band, as no saddle converged", "neighbours_at_the_top_Å": "O 1.84, O 1.88, O 1.94, O 1.95, O 2.46", "next_site_eV": 1.71, "neighbours_there_Å": "O 1.86, O 1.93, O 1.95, O 2.07, O 2.15, O 2.27", "guest_moves_Å": 1.6, "film's_largest_move_Å": 1.6}, {"top_eV": 3.89, "neighbours_at_the_top_Å": "O 1.84, O 1.94, O 1.95, O 1.97, O 2.58, O 2.64", "next_site_eV": 1.88, "neighbours_there_Å": "O 1.85, O 1.86, O 1.97, O 1.99, O 2.06", "guest_moves_Å": 1.5, "film's_largest_move_Å": 1.5}, {"top_is": "the highest point of a pull or a band, as no saddle converged", "neighbours_at_the_top_Å": "O 1.80, O 1.82, O 1.96, O 1.99, O 2.51, O 2.62", "next_site_eV": 2.19, "neighbours_there_Å": "O 1.84, O 1.86, O 1.97, O 2.04, O 2.15, O 2.16", "guest_moves_Å": 4.0, "film's_largest_move_Å": 2.7, "lesser_sites_passed": 1}, {"top_eV": 3.94, "neighbours_at_the_top_Å": "O 1.85, O 1.91, O 1.94, O 1.94, O 2.01", "next_site_eV": 3.03, "neighbours_there_Å": "O 1.85, O 1.87, O 1.89, O 2.06, O 2.12, O 2.26", "guest_moves_Å": 1.3, "film's_largest_move_Å": 2.1, "lesser_sites_passed": 1}, {"top_eV": 5.09, "neighbours_at_the_top_Å": "O 1.83, O 1.83, O 1.86, O 1.94, O 2.71", "next_site_eV": 5.04, "neighbours_there_Å": "O 1.82, O 1.84, O 1.91, O 1.98, O 2.24", "guest_moves_Å": 2.2, "film's_largest_move_Å": 1.7, "lesser_sites_passed": 1}], "film's_bonds_changed_at_the_end": {"broken": {"Sr–O": 25, "Ti–O": 7}, "made": {"Sr–O": 28, "Ti–O": 10}}, "lasting_change_in_the_film_eV": 1.23}}, "cell 2": {"search": "18 paths that a learned potential proposed, 974 pulls and 37 bands met 857 sites and 127 converged saddles, in 76,578 force calls, of which the last 2,497 gained little or nothing. It had gone on from a lower site that was found after it first ended.", "barrier_eV": {"r²SCAN": 4.89, "r²SCAN+rVV10": 4.9, "PBEsol": 4.51, "HSE06": 4.89, "DD-PBE0": 4.92}, "r²SCAN": {"lowest_site": {"film's_bonds_changed": {"broken": {"Sr–O": 50, "Ti–O": 25}, "made": {"Sr–O": 49, "Ti–O": 23}}, "neighbours_Å": "O 1.84, O 1.87, O 1.99, O 2.02, O 2.16, O 2.34", "guest's_Bader_charge_e": 2.81, "cell's_moment_μB": 0, "film's_strain_energy_eV": 14.2, "atoms_within_3.6_Å_of_the_guest_xyz": "O 0.86 -1.62 -0.08; O 0.67 0.79 -1.56; O 1.39 0.80 1.17; O -1.70 -0.68 -0.85; O -1.53 1.25 0.87; O -0.51 -0.69 2.17; Ti 0.59 0.50 2.98; O -1.78 1.98 -1.61; Ti -3.13 0.32 0.11; Ti -1.27 0.47 -2.85; Sr 3.26 -0.79 0.13; Ti -1.66 3.01 0.17"}, "highest_top": {"distance_from_the_lowest_site_Å": 1.6, "film's_bonds_changed_since_then": {"broken": {"Sr–O": 28, "Ti–O": 13}, "made": {"Sr–O": 22, "Ti–O": 13}}, "neighbours_Å": "O 1.83, O 1.86, O 1.89, O 1.97", "guest's_Bader_charge_e": 2.64, "cell's_moment_μB": 0, "film's_strain_energy_eV": 16.62, "atoms_within_3.6_Å_of_the_guest_xyz": "O 0.17 -1.80 -0.30; O 1.54 0.78 -0.70; O -0.36 1.45 1.16; O -0.90 0.32 -1.72; O -0.37 -0.71 2.85; Ti -1.27 0.82 2.77; Sr 2.63 -1.58 -0.80; O -2.86 0.55 1.55; O -2.93 -1.63 -0.47; Sr 1.95 0.58 2.78; Sr 1.36 3.23 0.29; Sr -0.56 -3.19 1.46"}, "hops": [{"top_eV": 4.09, "top_is": "the highest point of a pull or a band, as no saddle converged", "neighbours_at_the_top_Å": "O 1.79, O 1.87, O 1.92, O 2.16, O 2.17", "next_site_eV": 1.26, "neighbours_there_Å": "O 1.83, O 1.83, O 1.90, O 2.02, O 2.17", "guest_moves_Å": 1.7, "film's_largest_move_Å": 3.2, "lesser_sites_passed": 5}, {"top_eV": 4.89, "top_is": "the highest point of a pull or a band, as no saddle converged", "neighbours_at_the_top_Å": "O 1.83, O 1.86, O 1.89, O 1.97", "next_site_eV": 0.71, "neighbours_there_Å": "O 1.83, O 1.89, O 1.90, O 2.00, O 2.07", "guest_moves_Å": 1.2, "film's_largest_move_Å": 2.9, "lesser_sites_passed": 10}, {"top_eV": 4.18, "top_is": "the highest point of a pull or a band, as no saddle converged", "neighbours_at_the_top_Å": "O 1.82, O 1.89, O 1.90, O 2.13, O 2.30, O 2.45, O 2.54", "next_site_eV": 1.92, "neighbours_there_Å": "O 1.80, O 1.98, O 2.00, O 2.03, O 2.04, O 2.28", "guest_moves_Å": 3.3, "film's_largest_move_Å": 2.9, "lesser_sites_passed": 6}, {"top_eV": 4.86, "top_is": "the highest point of a pull or a band, as no saddle converged", "neighbours_at_the_top_Å": "O 1.78, O 1.92, O 1.96, O 2.00, O 2.11, O 2.86", "next_site_eV": 1.59, "neighbours_there_Å": "O 1.89, O 1.91, O 1.95, O 2.03, O 2.12, O 2.14", "guest_moves_Å": 2.5, "film's_largest_move_Å": 4.5, "lesser_sites_passed": 4}, {"top_eV": 4.45, "top_is": "the highest point of a pull or a band, as no saddle converged", "neighbours_at_the_top_Å": "O 1.85, O 1.86, O 1.90, O 1.96, O 2.06", "next_site_eV": 2.2, "neighbours_there_Å": "O 1.83, O 1.91, O 1.93, O 1.99, O 2.01", "guest_moves_Å": 0.3, "film's_largest_move_Å": 3.4}, {"top_eV": 4.82, "neighbours_at_the_top_Å": "O 1.85, O 1.87, O 1.93, O 2.06, O 2.25, O 2.28", "next_site_eV": 3.0, "neighbours_there_Å": "O 1.77, O 1.82, O 1.90, O 1.94", "guest_moves_Å": 5.4, "film's_largest_move_Å": 4.5, "lesser_sites_passed": 12}], "film's_bonds_changed_at_the_end": {"broken": {"Sr–O": 69, "Ti–O": 32}, "made": {"Sr–O": 69, "Ti–O": 33}}, "lasting_change_in_the_film_eV": 0.91}}}, "doubts": ["Some of these results are doubtful; see the notes after them."], "notes_on_the_results": {"doubts": ["The highest top in cell 1 is the highest point of a pull or a band, as no saddle converged, so it's rough, and more often too high than too low.", "In cell 1 the guest leaves the film damaged, so a lower way probably exists, which may be a collective one.", "The highest top in cell 2 is the highest point of a pull or a band, as no saddle converged, so it's rough, and more often too high than too low."]}, "run_times": ["further relaxations at one charge, in r²SCAN at the searches' cutoff, in our DFT code, 2 runs (106 atoms): 84 to 109 s each on one H100.", "a stretch of the search for hops, in r²SCAN at the searches' cutoff, in our DFT code, 12 runs (106 atoms): 328 to 2,334 s each on one H100.", "searches for saddles and their ends with a learned potential, and not DFT, 8 runs (106 atoms): 442 to 1,001 s each on one shared H100.", "relaxations of the film with the guest taken out, in r²SCAN at the searches' cutoff, in our DFT code, 4 runs (105 atoms): 694 to 1,283 s each on 4 vCPUs (AMD EPYC 9755).", "single points in r²SCAN, with the search for lower states, in our DFT code, 10 runs (105 to 106 atoms): 126 to 2,048 s each on 8 vCPUs (AMD EPYC 9755).", "single points in r²SCAN, then r²SCAN+rVV10, then PBEsol, with the search for lower states, in our DFT code, 5 runs (106 atoms): 173 to 235 s each on 8 vCPUs (AMD EPYC 9755).", "single points in HSE06, then DD-PBE0, with the search for lower states, in our DFT code, 5 runs (106 atoms): 19 to 36 s each on one H100.", "saddles from proposed paths, in r²SCAN at the searches' cutoff, in our DFT code, 2 runs (106 atoms): 66 to 311 s each on one H100.", "bands that could complete a lower chain, in r²SCAN at the searches' cutoff, in our DFT code, 3 runs (106 atoms): 28 to 59 s each on one H100."]}